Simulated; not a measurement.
{"step": "CHCHCHCHCHC* → CHCCHCHCHC* + H*", "face": "CsCl-type RuSi(110)", "about": "Part of a network of reactions for the thermal atomic layer deposition of RuSi on itself. The slab was cut from the crystal at rev-vdW-DF2's lattice (a = 2.931 Å), and is 6.3 Å thick, with its lowest 50% of atoms held and Ru and Si outermost. In rev-vdW-DF2 it had the lowest surface energy of 8 endings of 5 low-index faces that aren't polar, each in its smallest cell, at chemical potentials midway between those of the film's equilibria with its two neighbouring solids. In rev-vdW-DF2's tests of this slab with Cl, CO and an adatom, a finer k-mesh than the energies' moved an energy of adsorption by up to 0.03 eV (1.5%), a wider cell (where the site was the same) by 0.02 eV (1.1%), and more held layers by 0.04 eV (2.2%), where the percentages are of those energies' mean size. The film is taken to be this form of the crystal, though it may grow in another, or be amorphous.", "method": "Plane-wave PAW DFT in our DFT code. rev-vdW-DF2 made the structures and vibrations, from starts that learned potentials proposed, and r²SCAN+rVV10, optB88-vdW and RPBE are single points on those structures. optB88-vdW is close kin to rev-vdW-DF2, so their agreement shows little, and RPBE has no dispersion, so it binds large fragments too weakly. A star marks what is adsorbed. Each fragment is alone in its cell on a clean face, where a film that grows is crowded and rough. Energies are electronic, with no zero-point energy unless they say so. The slab is Ru32Si32, with its lowest 32 atoms held, in a cell of 0.97 nm² by 22.5 Å, with a dipole correction. Its k-mesh is 2×2 shifted for structures and 3×3 for energies, which are extrapolated from a Gaussian smearing of 0.2 eV. Each energy had a search for lower electronic states. rev-vdW-DF2's also tested for a magnet, and the other methods have spin only where it found one. Wavenumbers are with the slab held still, so by the reduced mass the stretch of a bond to one of its atoms is too low, by up to about half where that atom is much the lighter. Reactants and products are each at their lowest found, and apart, from runs that aren't among those timed here. Atoms count as bonded within 1.22 times the sum of their covalent radii plus 0.1 Å, and hollows of different stacking aren't told apart.", "search": "The learned potential PET-MAD began 18 scans and 40 guesses with the bonds half made, and refined the lowest, which it also tried at 24 other places. Another learned potential climbed from 32 copies of the lowest tops. DFT tried 2 of the lowest paths, and a lower one may exist. Moves between sites and conformers are taken to be faster than the step. One calculator jumped between all these structures, which is the likely cause of any warning on its trajectory's energy.", "known_errors": ["Against 15 barriers of small molecules on Ru, Rh, Ir and NiAl, derived from measurements (three are those of functionals that match molecular beams, one of them RPBE), the mean absolute error was 0.41 eV (46% of the mean size) in rev-vdW-DF2, 0.50 (55%) in r²SCAN+rVV10, 0.35 (39%) in optB88-vdW and 0.16 (18%) in RPBE. On average rev-vdW-DF2 put the 7 from the gas 0.56 eV (77%) too low, the 5 splittings on the surface 0.29 eV (31%) too low and the 3 recombinations 0.28 eV (22%) too high. In rev-vdW-DF2, 29 differences between them of over 0.2 eV (0.87 on average) were 58% off, and 86% had the right sign. So rev-vdW-DF2 missed our pass mark (0.2 eV and 25%, with differences under 50% off and 85% right in sign). RPBE met it. Trends between faces are barely tested. No measured case had a halogen, a precursor or a large ligand, or was on Mo or a silicide.", "A random 162 steps were searched again on PET-MAD alone, about three times as hard and from another seed. In rev-vdW-DF2 its top was over 0.1 eV lower (about 14% of a typical barrier) in 24, and that much higher in 11. Only 10 of the lower ones were converged saddles that lead to the products, and those were at most 0.5 eV lower.", "As a test of the program alone, VASP made r²SCAN+rVV10 single points on the same structures for 1099 steps of smaller fragments without spin. Its barriers differed from our DFT code's by a mean 0.004 eV (0.6% of their mean size), and by at most 0.03."], "outcome": "The top is a saddle that was converged on DFT's forces, with a negative curvature along its mode. DFT relaxations from its two sides gave the structures before and after it. Those could stop at 0.05 eV/Å, so either may be a shelf and no true minimum.", "top_above_the_reactants_eV": {"rev-vdW-DF2": 0.92, "r²SCAN+rVV10": 1.02, "optB88-vdW": 0.96, "RPBE": 0.8, "range": "0.22 eV, 24% of their mean size (0.10 eV without RPBE)"}, "reaction_energy_eV": {"rev-vdW-DF2": 0.11, "r²SCAN+rVV10": 0.2, "optB88-vdW": 0.09, "RPBE": 0.0, "range": "0.20 eV, of values near zero (0.11 eV without RPBE)", "signs": "too near zero to tell"}, "rates": {"about": "By transition-state theory, at kT/h over the highest in free energy of the top and the two sides, with no tunnelling, diffusion or count of equivalent paths. Where two fragments meet, a constant is per site, and is to be multiplied by both coverages. The adsorbate's atoms vibrate harmonically on a rigid slab, with imaginary modes and those under 50 cm⁻¹ raised to that, which understates the entropy of what is loosely bound.", "°C": [200, 300, 400], "forward": {"rev-vdW-DF2_zero_point_change_to_the_top_eV": -0.13, "rev-vdW-DF2_prefactor_over_the_top_at_300_°C_per_s": "2.0e+13", "log10_rate_constant_per_s": {"rev-vdW-DF2": [4.9, 6.4, 7.5], "r²SCAN+rVV10": [3.8, 5.5, 6.7], "optB88-vdW": [4.4, 6.0, 7.2], "RPBE": [6.1, 7.4, 8.4], "range": [2.3, 1.9, 1.7], "range_without_RPBE": [1.1, 0.9, 0.8]}}, "backward": {"rev-vdW-DF2_zero_point_change_to_the_top_eV": 0.0, "rev-vdW-DF2_prefactor_over_the_top_at_300_°C_per_s": "5.6e+12", "log10_rate_constant_per_s": {"rev-vdW-DF2": [4.2, 5.7, 6.8], "r²SCAN+rVV10": [4.1, 5.6, 6.7], "optB88-vdW": [3.5, 5.1, 6.3], "RPBE": [4.3, 5.8, 6.8], "range": [0.8, 0.7, 0.5], "range_without_RPBE": [0.7, 0.6, 0.5]}}}, "in_rev-vdW-DF2": {"apart": {"CHCHCHCHCHC*": "C to 2 Ru and 1 Si (×2); C to 1 Ru (×2); H to 1 Ru", "CHCCHCHCHC*": "C to 2 Ru and 1 Si; C to 1 Ru; C to 1 Ru and 1 Si (×2)", "H*": "H to 1 Ru"}, "along_the_path": {"before": {"eV_against_the_top_on_the_structures_mesh": -0.67, "parting_C8–H9_Å": 1.1, "bonded": "C to 2 Ru and 1 Si (×2); C to 1 Ru (×2)"}, "top": {"eV_against_the_top_on_the_structures_mesh": 0.0, "parting_C8–H9_Å": 1.63, "bonded": "C to 2 Ru and 1 Si; C to 1 Ru and 1 Si (×2); H to 1 Ru"}, "after": {"eV_against_the_top_on_the_structures_mesh": -0.09, "parting_C8–H9_Å": 2.11, "bonded": "C to 2 Ru and 1 Si; C to 1 Ru; C to 1 Ru and 1 Si (×2); H to 1 Ru and 1 Si"}}, "at_the_top": {"bonds_to_the_slab_Å": {"C1–Si(s)": [1.82], "C1–Ru(s)": [2.08, 2.09], "C8–Ru(s)": [2.12], "C8–Si(s)": [2.31], "H9–Ru(s)": [1.65], "C10–Si(s)": [2.04], "C10–Ru(s)": [2.17]}, "own_bonds_Å": {"C1–C2": 1.4, "C2–C4": 1.43, "C4–C6": 1.38, "C6–C8": 1.42, "C8–C10": 1.4}, "bader_charge_e": -1.77, "bader_charges_e": {"C1": -1.02, "C2": -0.05, "C4": -0.01, "C6": -0.01, "C8": -0.25, "C10": -0.58}, "work_function_eV": {"clean": 5.14, "with_it": 4.4}, "d_band_centre_of_the_bonded_atoms_when_clean_eV": -1.33, "largest_move_of_a_slab_atom_Å": 0.33, "wavenumbers_cm-1": "706i 82 164 197 260 320 383 391 447 512 550 572 620 680 720 771 798 830 926 966 1053 1094 1190 1227 1307 1377 1441 1492 1805 2989 3025 3036 3076", "structure_Å": "C1 0.00 0.00 1.06; C2 -0.08 0.72 2.26; H3 0.86 1.08 2.70; C4 -1.23 0.76 3.11; H5 -1.14 1.38 4.00; C6 -2.37 -0.02 2.99; H7 -3.11 0.02 3.80; C8 -2.65 -0.88 1.90; H9 -1.30 -1.60 1.34; C10 -3.63 -1.87 1.74; H11 -4.31 -2.16 2.55; Si(s) 1.23 -0.85 0.01; Ru(s) -1.68 -0.67 0.03; Ru(s) -0.07 1.75 -0.08; Si(s) -4.20 -0.65 0.20; Ru(s) -3.28 -3.02 -0.07"}}, "run_times": ["a search for a fragment's poses with the learned potential PET-MAD (75 atoms): 676 s on 16 vCPUs (AMD EPYC).", "a search for a step's saddles with the learned potential PET-MAD (75 atoms): 1,059 s on 16 vCPUs (AMD EPYC).", "rev-vdW-DF2 search for a saddle and its ends in our DFT code, with the learned potential PET-MAD choosing the steps (75 atoms): 241 s on 16 vCPUs (AMD EPYC).", "rev-vdW-DF2 relaxation of a slab in our DFT code (64 atoms): 22 s on 16 vCPUs (AMD EPYC).", "rev-vdW-DF2 single point on a slab in our DFT code, with a search for lower electronic states, 3 runs (64 to 75 atoms): 13 to 171 s each on 16 vCPUs (AMD EPYC).", "r²SCAN+rVV10 single point on a slab in our DFT code, with a search for lower electronic states, 2 runs (64 to 75 atoms): 57 to 118 s each on 16 vCPUs (AMD EPYC).", "optB88-vdW single point on a slab in our DFT code, with a search for lower electronic states, 2 runs (64 to 75 atoms): 25 to 43 s each on 16 vCPUs (AMD EPYC).", "RPBE single point on a slab in our DFT code, with a search for lower electronic states, 2 runs (64 to 75 atoms): 15 to 22 s each on 16 vCPUs (AMD EPYC).", "searches for saddles and their ends with a learned potential, and not DFT (75 atoms): 18 s on one shared H100.", "rev-vdW-DF2 force constants of an adsorbate by finite differences in our DFT code, 2 runs (75 atoms): 307 to 419 s each on 16 vCPUs (AMD EPYC)."]}